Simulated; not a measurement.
{"formula": "LiMnVF6", "space_group": "P4_2nm", "property": "band gap", "method": {"name": "HSE06, without phonons or spin–orbit coupling", "program": "dft", "known_error": "In our tests on 44 magnetic insulators of 3d metals, HSE06 missed the measured gap, mostly an edge of absorption, by 0.7 eV on average, and was usually too wide."}, "notes": ["Excitations within a partly filled d shell can absorb light far below this gap.", "The remaining notes are on the crystal's structure and ground state.", "A real form can lie above another if it is made at high pressure or temperature. DFT can also misrank two forms, as r²SCAN puts rutile above anatase, and hcp Co above bcc.", "r²SCAN+U can choose the wrong magnetic order, or give one to a crystal that really has none."], "structure": {"cell": {"a": 4.722, "c": 9.403}, "sites": [["Li", "2a", 0, 0, 0], ["Mn", "2a", 0, 0, 0.334], ["V", "2a", 0, 0, 0.6678], ["F", "4c", 0.1885, 0.1885, 0.8274], ["F", "4c", 0.1965, 0.1965, 0.5129], ["F", "4c", 0.2108, 0.2108, 0.165]], "relaxed_in": "r²SCAN+U (U = 1.7 eV on Mn and 1 eV on V)", "starting_structure": "a measured one from the Crystallography Open Database"}, "values": {"band_gap_eV": 3.59, "gap_type": "direct", "valence_top_at": "X", "conduction_bottom_at": "X", "least_direct_gap_eV": 3.59, "sizes_of_the_largest_moments_within_atomic_spheres_μB": {"Mn": 4.25, "V": 1.54}}, "ground_state": {"method": "r²SCAN+U", "program": "dft", "energy_above_hull_meV_per_atom": 8, "band_gap_eV": 1.87, "magnetic_order": "antiferromagnetic"}, "notes_on_the_results": {"notes": ["The conduction bands are as low at R, to within 0.01 eV.", "The remaining notes are on the crystal's structure and ground state.", "The crystal lies 8 meV per atom above another structure of this formula, a measured one (COD 4030184) in space group P321."]}, "run_times": {"this_property": ["HSE06 single point with band energies (18 atoms, 75 k-points, bands at 3 k-points, spin-polarised): 3.8 min on 16 vCPUs (Intel Xeon)."]}}